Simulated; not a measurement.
{"formula": "Ca2InGa6", "space_group": "P-3m1", "property": "Bader charges", "method": {"name": "r²SCAN, with Bader's analysis of the density", "program": "our DFT code", "known_error": "In our tests on over 100 crystals, our DFT code's and VASP's mean charges of an element differed by 0.01 e in the median, and by about 0.3 e at most, in perchlorates, where our DFT code's match a calculation with all the electrons."}, "notes": ["A Bader charge is not an oxidation state: in a salt it's usually smaller, and in an alloy it also counts how the atoms share the space.", "Our own script averages the atoms' charges, and gives any maximum of the density on a bond between two like atoms of a non-metal or metalloid to those atoms.", "Electrons between the atoms, as in an electride, count as an atom's unless the density has a maximum there."], "values": {"mean_charges_e": {"Ca": 1.36, "In": -0.16, "Ga": -0.43}, "mean_basin_volumes_Å3": {"Ca": 14.9, "In": 25.1, "Ga": 21.9}}, "structure": {"cell": {"a": 5.997, "c": 5.98}, "sites": [["Ca", "2d", "1/3", "2/3", 0.1391], ["In", "1a", 0, 0, 0], ["Ga", "6i", 0.1834, 0.8166, 0.6518]], "relaxed_in": "r²SCAN", "starting_structure": "a calculated one from the Alexandria database"}, "ground_state": {"method": "r²SCAN", "program": "our DFT code", "energy_above_hull_meV_per_atom": 67, "magnetic_order": "none"}, "run_times": {"this_property": ["Our DFT code, r²SCAN single point with Bader charges (9 atoms, 576 k-points): 17 s on 4 vCPUs (AMD EPYC)."]}}